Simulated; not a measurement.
{"formula": "MoPd3Pt4", "space_group": "I4/mmm", "property": "Bader charges", "method": {"name": "r²SCAN, with Bader's analysis of the density", "program": "our DFT code", "known_error": "In our tests on over 100 crystals, our DFT code's and VASP's mean charges of an element differed by 0.01 e in the median, and by about 0.3 e at most, in perchlorates, where our DFT code's match a calculation with all the electrons."}, "notes": ["Sites are numbered by element in the order of the structure's list, and are given only where an element's atoms differ by 0.05 e or more.", "A Bader charge is not an oxidation state: in a salt it's usually smaller, and in an alloy it also counts how the atoms share the space.", "Our own script averages the atoms' charges, and gives any maximum of the density on a bond between two like atoms of a non-metal or metalloid to those atoms.", "Electrons between the atoms, as in an electride, count as an atom's unless the density has a maximum there.", "The values leave out spin–orbit coupling."], "caution": "The crystal's structure or ground state is in some doubt; see the notes after the results.", "values": {"mean_charges_e": {"Mo": 1.28, "Pd": 0.02, "Pt": -0.33}, "charges_of_unlike_sites_e": {"Pd1": -0.08, "Pd2": 0.07}, "mean_basin_volumes_Å3": {"Mo": 12.2, "Pd": 14.2, "Pt": 16.5}}, "structure": {"cell": {"a": 3.923, "c": 15.712}, "sites": [["Mo", "2a", 0, 0, 0], ["Pd", "2b", 0, 0, 0.5], ["Pd", "4e", 0, 0, 0.2516], ["Pt", "8g", 0, 0.5, 0.1205]], "relaxed_in": "r²SCAN", "starting_structure": "a calculated one from the Alexandria database"}, "ground_state": {"method": "r²SCAN", "program": "our DFT code", "energy_above_hull_meV_per_atom": 21, "magnetic_order": "ferromagnetic", "kind_of_order_is_decided_in_this_method": false}, "notes_on_the_results": {"notes": ["The remaining notes are on the crystal's structure and ground state.", "The magnetic order is undecided, since the lowest states are too close to rank with confidence. DFT often gives a metal weak moments that the real one lacks, so this one's may not be real.", "Spin–orbit coupling takes the ground state's largest spin moment from 0.29 to 0.20 μB."]}, "run_times": {"this_property": ["Our DFT code, r²SCAN single point with Bader charges (8 atoms, 800 k-points, spin-polarised): 74 s on 4 vCPUs (AMD EPYC)."]}}